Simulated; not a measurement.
{"formula": "KLiZrO3", "space_group": "Cmcm", "property": "effective masses", "method": {"name": "r²SCAN without spin–orbit coupling or phonons, as the bare bands' conductivity masses, averaged over each edge's carriers at 300 K", "program": "The DFT code and BoltzTraP2 26.3.1", "known_error": "We have no test on bands as narrow as its holes', whose masses depend strongly on the functional, and whose real carriers often hop as small polarons, while in our tests the electrons' masses of 12 semiconductors were 8% off HSE06's."}, "notes": ["A carrier's mass is the harmonic mean over directions.", "The distance to the next band is the least at one k-point, among the states within 0.1 eV of the edge.", "Values are capped at 50 mₑ. A heavier mass is only rough, and the interpolation's noise can make it far too light.", "Coordinates of k are in the reciprocal axes of the conventional cell.", "The remaining notes are on the crystal's structure and ground state.", "The gap in r²SCAN is typically 20 to 30% too narrow, by our tests."], "structure": {"cell": {"a": 3.271, "b": 11.852, "c": 8.4}, "sites": [["K", "4c", 0, 0.2732, 0.25], ["Li", "4c", 0, 0.553, 0.25], ["Zr", "4a", 0, 0, 0], ["O", "4c", 0, 0.9684, 0.25], ["O", "8f", 0, 0.3903, 0.5446]], "relaxed_in": "r²SCAN", "starting_structure": "a calculated one from the Alexandria database"}, "values": {"electron_mass_mₑ": 0.91, "electron_masses_by_direction_mₑ": {"along c": 0.49, "along a": 0.8, "along b": "over 50"}, "electron_density_of_states_mass_mₑ": 2.7, "effective_density_of_conduction_states_at_300_K_per_cm3": 1.1e+20, "conduction_bottom_at": "zone-boundary point k = (0.5, 0.5, 0)", "distance_to_the_next_conduction_band_eV": 1.09, "hole_mass_mₑ": 4.0, "hole_masses_by_direction_mₑ": {"along a": 2.1, "along b": 5.0, "along c": 14}, "hole_density_of_states_mass_mₑ": 13, "effective_density_of_valence_states_at_300_K_per_cm3": 1.1e+21, "valence_top_at": "near k = (0.17, 0, 0.25)", "distance_to_the_next_valence_band_eV": 0.0}, "ground_state": {"method": "r²SCAN", "program": "dft", "energy_above_hull_meV_per_atom": 18, "magnetic_order": "none"}, "notes_on_the_results": {"notes": ["Electrons, whose edge lies at the zone-boundary point k = (0.5, 0.5, 0): 0.49 mₑ along c, 0.80 along a and 7000 along b, with a harmonic mean of 0.91. Their density-of-states mass, with all bands and valleys, is 2.72 mₑ. At the edge's own wavevector, the next band lies 1.22 eV higher. Among the states within 0.1 eV of the edge, that vertical distance falls to about 1.09 eV."]}, "run_times": {"this_property": ["r²SCAN single point with band energies, 2 runs (12 atoms, 81 k-points): 10 s (bands at 2 k-points) and 15 s (bands at 71 k-points) on 4 vCPUs (Intel Xeon).", "r²SCAN single point with band energies, 5 runs (12 atoms, 81 k-points): from 5 s (bands at 320 k-points) to 17 s (bands at 260 k-points) on 16 vCPUs, summing to 51 s.", "BoltzTraP2, band interpolation and Boltzmann transport (12 atoms, 7 bands, 747 irreducible k-points): 32 s on 4 vCPUs (AMD EPYC).", "Together these used 17 vCPU-minutes."]}}